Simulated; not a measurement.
{"formula": "Au2Zn8Sn", "space_group": "C2/m", "property": "orbital make-up of the electronic states", "method": {"name": "r²SCAN, with Löwdin's projections of the states", "program": "our DFT code", "known_error": "In our tests on 61 crystals, our DFT code and VASP agreed within 0.05 eV on a centre and 1 point on a share nine times in ten, but another choice of orbitals often changes a share by 10 to 60% of itself, and typically moves a centre by 0.1 eV, or by 0.3 for an early metal's d and 0.7 for a metal's p."}, "notes": ["Our DFT code projects the states on free atoms' orbitals, made orthogonal by Löwdin's method, and our own script averages over energy, so counts and shares are approximate.", "A shell's centre is the mean energy of the middle 80% of its filled states, over all its element's atoms, and its marks are the means around their 10% and 90% points. Its count includes its share of the bonds, so a formally empty shell has one too.", "In our tests against measurement (in arXiv:1505.05245 and arXiv:2007.11150), r²SCAN put the d states of Zn and Cd 1.6 to 3.2 eV too high.", "Energies are from the Fermi level, and states are counted down to −12 eV, or −17 for Zn 3d, Sn 5s and Sn 5p. A shell may have gaps between its marks, so its centre is a mean and needn't be a level. Weight in a distant band can pull a mark far out, and the centre too.", "Densities of states are of both spins, and are converged to about 5%, except beside narrow peaks and in dips. Those at the Fermi level are averaged over about 0.1 eV, so beside a steep edge they take in its tail.", "These states are calculated without spin–orbit coupling, which would split Au 5d and Sn 5p.", "The remaining notes are on the crystal's structure and ground state.", "r²SCAN puts grey tin, the reference for Sn, about 0.1 eV per atom too far below white tin, the metal (against the real difference in Mehl et al., arXiv:2010.07168). So a metal's formation energy can be about 0.1 eV too high for each Sn atom, as our fit to measured intermetallics also finds, with a wide scatter. That changes its energy above the hull only where elemental Sn is a competing phase."], "caution": "Some of these results are doubtful; see the notes after them.", "structure": {"cell": {"a": 11.431, "b": 5.422, "c": 6.086, "beta": 96.2}, "sites": [["Au", "4i", 0.2405, 0, 0.2182], ["Zn", "4i", 0.2829, 0, 0.81], ["Zn", "4i", 0.4749, 0, 0.1959], ["Zn", "8j", 0.1134, 0.2368, 0.4978], ["Sn", "2a", 0, 0, 0]], "relaxed_in": "r²SCAN", "starting_structure": "a calculated one from the Alexandria database"}, "values": {"filled_shells": {"Au 5d": {"electrons_per_atom": 9.8, "centre_eV": -5.18, "lower_mark_eV": -7.0, "upper_mark_eV": -3.9}, "Zn 3d": {"electrons_per_atom": 10.0, "centre_eV": -7.67, "lower_mark_eV": -8.3, "upper_mark_eV": -7.0}, "Sn 5s": {"electrons_per_atom": 1.9, "centre_eV": -7.01, "lower_mark_eV": -9.6, "upper_mark_eV": -2.5}, "Sn 5p": {"electrons_per_atom": 3.2, "centre_eV": -3.32, "lower_mark_eV": -7.3, "upper_mark_eV": -0.5}}, "states_at_the_fermi_level_per_eV_per_atom": 0.33, "mean_states_per_eV_per_atom_in_ranges_from_the_fermi_level": {"−1.5 to 0 eV": 0.32, "−0.3 to 0 eV": 0.33, "0 to 0.3 eV": 0.32, "0 to 1.5 eV": 0.32}, "shares_at_the_fermi_level_percent": {"Sn 5p": 15, "Au 5d": 4, "Zn 3d": 2, "Sn 5s": 1, "the rest": 79}, "states_at_the_fermi_level_per_eV_per_atom_of_its_element": {"Au 5d": 0.066, "Zn 3d": 0.007, "Sn 5s": 0.033, "Sn 5p": 0.56}}, "ground_state": {"method": "r²SCAN", "program": "our DFT code", "energy_above_hull_meV_per_atom": 136, "magnetic_order": "none"}, "notes_on_the_results": {"notes": ["Within 1.5 eV of the Fermi level the density of states, per eV and atom and averaged over about 0.1 eV, is highest (0.37) at the upper end of that range. Within 1.5 eV of the Fermi level it is lowest (0.29) at −0.95 eV.", "The rest of the states lies in shells that aren't named, such as most elements' outer s, or in no orbital, as between the atoms. At the Fermi level it is so large that the named shells are a poor description. Most metals' empty p shells aren't projected on, so their neighbours' counts and shares take in part of that weight."]}, "run_times": {"this_property": ["Our DFT code, r²SCAN single point with density of states (11 atoms, 294 k-points, 2,156-point k-mesh for the density of states): 84 s on 16 vCPUs (Intel Xeon)."]}}